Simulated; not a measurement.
{"material": "amorphous Zr₀.₈Si₀.₂O₂ on Si", "family": "amorphous insulators on silicon, germanium and other cubic channels", "design": {"channel": "Si", "host": "Zr", "guest": "Si", "share": 0.2, "nitrogen": 0}, "what": "one cell of amorphous Zr₀.₈Si₀.₂O₂", "formula": "Zr28O70Si7", "method": "Quenched from the melt with the learned potential PET-MAD, which also gave the vibrations, and relaxed with its cell in r²SCAN (our DFT code). The gap with vibrations is from one snapshot, so its difference from the gap at rest is noisy. A gap is at Γ. It passes over one filled level for every 20 anions, and up to as many empty ones that are spread over fewer than ten atoms. The optical permittivity is from r²SCAN in VASP.", "check_against_measurements": {"summary": "This method failed its check, against internal photoemission from one group on 12 channels and photoemission from seven groups on silicon. Between channels, a change in the insulator's conduction edge over the channel's valence edge was 0.68 eV off (root mean square), where 0.5 was allowed and predicting no change gives 0.70. A change of insulator was 0.69 eV off for electrons, against 0.64, and 0.87 for holes, against 0.92. Without silica, both were about twice as far off as predicting no change. Against internal photoemission, the conduction edges of insulators other than silica lay 0.5 eV too low on silicon, on average, and 0.5 eV too high on germanium. Barriers for holes were 0.7 eV too high on average, and Al₂O₃'s and HfO₂'s on silicon 0.9 to 2.3 eV too high. Nine of the alloy channels weren't compared, SiGe among them. The channel's gap, which the barrier for electrons subtracts, is unchecked, as are the density, the permittivity and the bonds.", "properties": {}}, "caveats": ["By our own rule, a cell is partly crystallised if its cations' strongest Bragg peak is over half a perfect crystal's. Glassy ones have 0.15 to 0.4 of it, and some lie between.", "The hybrid's gaps of these glasses can miss those of real films by about 2 eV either way. Silica's is 9.9 eV against a measured 8.9 (Afanas'ev and Stesmans, 2000)."], "quench_ps": 13.8, "partly_crystallised": false, "density_g_cm3": 4.387, "optical_permittivity_zz": 3.801, "gap_ev": {"r2scan": 4.464, "hse06": 5.559, "dielectric_dependent_pbe0": 6.457, "dielectric_dependent_pbe0_with_vibrations": 6.169}, "cations": {"Si": {"anions_around": 4.0, "median_bond_angstrom": 1.629}, "Zr": {"anions_around": 6.071, "median_bond_angstrom": 2.105}}, "largest_force_left_ev_angstrom": 0.044, "structure_from_learned_potential": {"lattice_angstrom": [[11.414, 0.0, 0.0], [0.0, 11.414, 0.0], [0.0, 0.0, 11.414]], "sites_fractional": [["Si", 0.0727, 0.0759, 0.1355], ["O", 0.2447, 0.6171, 0.4743], ["O", 0.6917, 0.9755, 0.6245], ["Zr", 0.4375, 0.1913, 0.976], ["O", 0.6159, 0.6336, 0.7996], ["O", 0.5324, 0.2429, 0.6083], ["O", 0.2329, 0.9576, 0.8424], ["O", 0.0764, 0.3523, 0.8279], ["O", 0.1561, 0.0742, 0.2536], ["O", 0.023, 0.8791, 0.8427], ["O", 0.1677, 0.7691, 0.9907], ["O", 0.2837, 0.1764, 0.4248], ["O", 0.9668, 0.8728, 0.5135], ["O", 0.3812, 0.2473, 0.1438], ["Zr", 0.573, 0.0798, 0.3065], ["Si", 0.5117, 0.7329, 0.7812], ["Zr", 0.7843, 0.5745, 0.7338], ["O", 0.7785, 0.8618, 0.39], ["Si", 0.624, 0.6383, 0.2836], ["Zr", 0.7997, 0.1561, 0.1878], ["O", 0.1835, 0.5398, 0.6755], ["Zr", 0.0888, 0.7297, 0.1724], ["Zr", 0.9741, 0.4246, 0.2797], ["O", 0.7642, 0.6705, 0.2628], ["O", 0.7799, 0.9309, 0.8484], ["O", 0.6011, 0.6476, 0.4236], ["O", 0.7856, 0.6684, 0.5903], ["Zr", 0.5146, 0.3505, 0.2276], ["O", 0.2582, 0.6498, 0.1648], ["O", 0.1931, 0.4066, 0.173], ["O", 0.1248, 0.0859, 0.6665], ["O", 0.8968, 0.0219, 0.6695], ["Zr", 0.3548, 0.9837, 0.4521], ["Zr", 0.1025, 0.3781, 0.0169], ["O", 0.4239, 0.9764, 0.2766], ["Zr", 0.0663, 0.9174, 0.6546], ["O", 0.0779, 0.586, 0.2752], ["O", 0.4498, 0.1174, 0.8115], ["O", 0.216, 0.4982, 0.9387], ["Zr", 0.2345, 0.2497, 0.2552], ["Si", 0.1493, 0.6416, 0.5809], ["O", 0.9456, 0.0312, 0.188], ["Si", 0.9704, 0.3425, 0.7288], ["Zr", 0.5594, 0.8799, 0.0341], ["Zr", 0.0632, 0.9382, 0.3614], ["Zr", 0.5383, 0.0823, 0.6555], ["O", 0.9112, 0.4656, 0.7011], ["Zr", 0.4072, 0.3122, 0.5102], ["O", 0.269, 0.2748, 0.642], ["O", 0.6883, 0.1238, 0.7779], ["Zr", 0.7344, 0.2631, 0.8825], ["Zr", 0.3193, 0.6395, 0.9925], ["Zr", 0.7992, 0.8351, 0.2076], ["Zr", 0.1116, 0.1897, 0.5118], ["O", 0.5983, 0.504, 0.2392], ["O", 0.106, 0.322, 0.3696], ["O", 0.5261, 0.0371, 0.4741], ["O", 0.5163, 0.249, 0.3706], ["O", 0.1907, 0.8434, 0.2608], ["O", 0.4847, 0.7486, 0.645], ["O", 0.5052, 0.0433, 0.0332], ["O", 0.0225, 0.6339, 0.5225], ["O", 0.5637, 0.755, 0.2178], ["O", 0.8744, 0.5115, 0.3838], ["O", 0.7045, 0.4324, 0.8323], ["O", 0.2743, 0.2341, 0.8989], ["O", 0.5408, 0.8469, 0.8599], ["O", 0.724, 0.8013, 0.0396], ["Zr", 0.2502, 0.5341, 0.3079], ["O", 0.0954, 0.2119, 0.0994], ["O", 0.626, 0.2164, 0.1881], ["O", 0.9437, 0.7972, 0.0864], ["O", 0.4046, 0.7981, 0.0634], ["O", 0.4318, 0.4783, 0.5409], ["O", 0.8103, 0.2027, 0.0216], ["O", 0.0215, 0.2969, 0.6057], ["O", 0.3514, 0.3841, 0.3308], ["O", 0.3665, 0.0302, 0.6269], ["O", 0.4166, 0.4159, 0.7892], ["O", 0.8756, 0.2847, 0.2601], ["O", 0.3817, 0.814, 0.4315], ["O", 0.4505, 0.5274, 0.0338], ["O", 0.6862, 0.9797, 0.1847], ["Zr", 0.3796, 0.7874, 0.246], ["Zr", 0.8202, 0.9959, 0.4896], ["O", 0.8784, 0.2557, 0.7882], ["O", 0.4045, 0.6578, 0.8412], ["O", 0.9822, 0.0871, 0.4384], ["O", 0.1117, 0.988, 0.0335], ["Zr", 0.8675, 0.8053, 0.9285], ["O", 0.9746, 0.4505, 0.0937], ["Zr", 0.8745, 0.6774, 0.4426], ["Zr", 0.245, 0.4114, 0.7683], ["Zr", 0.2751, 0.1132, 0.7628], ["Si", 0.1395, 0.895, 0.9278], ["O", 0.1602, 0.7697, 0.6436], ["O", 0.4021, 0.6233, 0.3177], ["O", 0.1773, 0.962, 0.4895], ["O", 0.5641, 0.3105, 0.961], ["Si", 0.7736, 0.014, 0.7384], ["O", 0.969, 0.7948, 0.2998], ["O", 0.8726, 0.6578, 0.8525], ["Zr", 0.534, 0.4853, 0.8853], ["Zr", 0.4444, 0.6507, 0.5014], ["O", 0.7416, 0.1006, 0.3715]]}, "structure_after_r2scan": {"lattice_angstrom": [[11.721, 0.033, 0.116], [0.033, 10.919, 0.265], [0.116, 0.265, 11.457]], "sites_fractional": [["Si", 0.0548, 0.0854, 0.1138], ["O", 0.2503, 0.6232, 0.4964], ["O", 0.6978, 0.9742, 0.6028], ["Zr", 0.4307, 0.1841, 0.9691], ["O", 0.6124, 0.6331, 0.804], ["O", 0.5395, 0.2325, 0.6178], ["O", 0.2322, 0.9384, 0.8514], ["O", 0.0588, 0.364, 0.8388], ["O", 0.1423, 0.0956, 0.2261], ["O", 0.0188, 0.8661, 0.8472], ["O", 0.164, 0.7493, 0.9967], ["O", 0.2922, 0.1797, 0.4261], ["O", 0.976, 0.8778, 0.5041], ["O", 0.383, 0.2458, 0.1343], ["Zr", 0.5768, 0.093, 0.3055], ["Si", 0.5071, 0.7328, 0.788], ["Zr", 0.7786, 0.5769, 0.7371], ["O", 0.798, 0.8841, 0.3837], ["Si", 0.6281, 0.6606, 0.284], ["Zr", 0.7971, 0.1821, 0.1815], ["O", 0.1819, 0.5318, 0.6927], ["Zr", 0.079, 0.7064, 0.1694], ["Zr", 0.9909, 0.4338, 0.3001], ["O", 0.7635, 0.6926, 0.2647], ["O", 0.7829, 0.8512, 0.7931], ["O", 0.5971, 0.6656, 0.4225], ["O", 0.7902, 0.68, 0.5905], ["Zr", 0.5101, 0.379, 0.2061], ["O", 0.2524, 0.6278, 0.1748], ["O", 0.1562, 0.3694, 0.1734], ["O", 0.1294, 0.0752, 0.6712], ["O", 0.8951, 0.0174, 0.6647], ["Zr", 0.3573, 0.9902, 0.4539], ["Zr", 0.071, 0.3975, 0.0238], ["O", 0.4205, 0.9936, 0.2793], ["Zr", 0.0579, 0.9136, 0.6548], ["O", 0.0891, 0.5896, 0.3148], ["O", 0.451, 0.1023, 0.8121], ["O", 0.2156, 0.4787, 0.9514], ["Zr", 0.254, 0.2468, 0.2524], ["Si", 0.1511, 0.6409, 0.598], ["O", 0.9364, 0.0358, 0.1846], ["Si", 0.9674, 0.3444, 0.7334], ["Zr", 0.5577, 0.8705, 0.0358], ["Zr", 0.0726, 0.9441, 0.3508], ["Zr", 0.5418, 0.0592, 0.6586], ["O", 0.9028, 0.4685, 0.6951], ["Zr", 0.4214, 0.3001, 0.5115], ["O", 0.276, 0.2638, 0.6435], ["O", 0.6907, 0.077, 0.7886], ["Zr", 0.7253, 0.2423, 0.8625], ["Zr", 0.3167, 0.6219, 0.0089], ["Zr", 0.8153, 0.8609, 0.2031], ["Zr", 0.1242, 0.1968, 0.5181], ["O", 0.6011, 0.5245, 0.2383], ["O", 0.1329, 0.3485, 0.3924], ["O", 0.5264, 0.0422, 0.4732], ["O", 0.5132, 0.2597, 0.3622], ["O", 0.1936, 0.8421, 0.2577], ["O", 0.4789, 0.7514, 0.6524], ["O", 0.5029, 0.037, 0.0426], ["O", 0.0277, 0.6378, 0.5412], ["O", 0.5596, 0.7745, 0.2123], ["O", 0.8812, 0.5171, 0.3944], ["O", 0.6876, 0.4193, 0.8038], ["O", 0.2696, 0.2156, 0.8906], ["O", 0.5364, 0.8519, 0.8595], ["O", 0.7304, 0.8271, 0.0376], ["Zr", 0.25, 0.5346, 0.3427], ["O", 0.0424, 0.2125, 0.0425], ["O", 0.6299, 0.2454, 0.1852], ["O", 0.9447, 0.7963, 0.0834], ["O", 0.401, 0.7835, 0.0655], ["O", 0.4321, 0.4734, 0.5289], ["O", 0.7933, 0.2046, 0.0105], ["O", 0.0381, 0.3008, 0.6206], ["O", 0.3541, 0.3926, 0.3055], ["O", 0.3741, 0.012, 0.6298], ["O", 0.4066, 0.4078, 0.7972], ["O", 0.9011, 0.3144, 0.2158], ["O", 0.3788, 0.8168, 0.4318], ["O", 0.4529, 0.4959, 0.0464], ["O", 0.6975, 0.0052, 0.1924], ["Zr", 0.3678, 0.7969, 0.2454], ["Zr", 0.8334, 0.0211, 0.4783], ["O", 0.8729, 0.2466, 0.779], ["O", 0.4091, 0.6488, 0.8579], ["O", 0.9937, 0.1091, 0.4345], ["O", 0.1019, 0.9776, 0.0336], ["Zr", 0.8663, 0.7802, 0.9308], ["O", 0.0057, 0.5364, 0.117], ["Zr", 0.8891, 0.6894, 0.4507], ["Zr", 0.2379, 0.3887, 0.7816], ["Zr", 0.2809, 0.0916, 0.7616], ["Si", 0.1306, 0.8815, 0.9322], ["O", 0.1631, 0.7725, 0.6571], ["O", 0.397, 0.6313, 0.3248], ["O", 0.1797, 0.9751, 0.4778], ["O", 0.5641, 0.2944, 0.9494], ["Si", 0.7729, 0.9784, 0.7219], ["O", 0.9773, 0.7969, 0.2946], ["O", 0.8589, 0.6159, 0.8829], ["Zr", 0.529, 0.4737, 0.881], ["Zr", 0.4476, 0.658, 0.5043], ["O", 0.7453, 0.1328, 0.3697]]}, "run_times": ["r²SCAN and HSE06 on the channel's crystal in our DFT code (8 atoms): 26 s on 16 vCPUs (Intel Xeon).", "melt, quench and vibrations of the glass with PET-MAD, 6 runs (105 atoms): 1,976 to 2,163 s each on 4 vCPUs (AMD EPYC).", "r²SCAN relaxation of the glass in our DFT code, 6 runs (105 atoms): 172 to 545 s each on 16 vCPUs (AMD EPYC, Intel Xeon).", "levels of the glass in our DFT code, once with HSE06 and twice with dielectric-dependent PBE0, 6 runs (105 atoms): 219 to 463 s each on 16 vCPUs (AMD EPYC, Intel Xeon).", "melt and quench of the insulator on the channel with PET-MAD, 10 runs (224 atoms): 562 to 1,239 s each on 16 vCPUs (AMD EPYC, Intel Xeon).", "r²SCAN relaxation of the stack in our DFT code, 10 runs (224 atoms): 140 to 403 s each on 16 vCPUs (AMD EPYC, Intel Xeon)."]}